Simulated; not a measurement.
{"formula": "V9O22", "space_group": "P2_1", "property": "a calculation that gave no result", "of": {"calculation": "a switching path"}, "method": {"name": "a switching path, for the crystal as relaxed in r²SCAN+U (U = 1 eV on V)", "program": "The DFT code for the ground state"}, "notes": ["The remaining notes are on the crystal's structure and ground state.", "r²SCAN+U can choose the wrong magnetic order, or give one to a crystal that really has none.", "A U can give moments to a compound with one d electron that really has none, as it does the metal SrVO₃, and VO₂, whose ions really pair."], "caution": "Some of these results are doubtful; see the notes after them.", "structure": {"cell": {"a": 5.501, "b": 9.693, "c": 14.1, "beta": 91.37}, "sites": [["V", "2a", -0.0168, 0, 0.2468], ["V", "2a", 0.2224, 0.7123, 0.6023], ["V", "2a", 0.1756, 0.7358, 0.1087], ["V", "2a", 0.3381, 0.2276, 0.7513], ["V", "2a", 0.2356, 0.402, 0.0403], ["V", "2a", 0.2462, 0.0196, 0.4633], ["V", "2a", 0.1997, 0.6778, 0.3888], ["V", "2a", 0.314, 0.7037, 0.8965], ["V", "2a", 0.4993, 0.9283, 0.7411], ["O", "2a", -0.0241, 0.7617, 0.3314], ["O", "2a", 0.0491, 0.1562, 0.8437], ["O", "2a", 0.0096, 0.7902, 0.6512], ["O", "2a", 0.0236, 0.6123, 0.4964], ["O", "2a", 0.0369, 0.6305, 0.831], ["O", "2a", 0.0277, 0.8134, 0.9964], ["O", "2a", 0.2334, 0.5563, 0.6611], ["O", "2a", 0.1891, 0.8822, 0.1703], ["O", "2a", 0.229, 0.0261, 0.3441], ["O", "2a", 0.2461, 0.5778, 0.0044], ["O", "2a", 0.2713, 0.3849, 0.7966], ["O", "2a", 0.2497, 0.843, 0.4918], ["O", "2a", 0.2453, 0.4039, 0.1583], ["O", "2a", 0.2945, 0.0405, 0.6971], ["O", "2a", 0.2398, 0.5357, 0.3262], ["O", "2a", 0.303, 0.8588, 0.8301], ["O", "2a", 0.5048, 0.6029, 0.5006], ["O", "2a", 0.5152, 0.8105, 0.9926], ["O", "2a", 0.496, 0.7979, 0.6635], ["O", "2a", 0.5303, 0.2659, 0.6606], ["O", "2a", 0.4594, 0.6566, 0.1664], ["O", "2a", 0.4771, 0.1211, 0.1503]], "relaxed_in": "r²SCAN+U (U = 1 eV on V)", "starting_structure": "a calculated one from the Materials Project"}, "ground_state": {"method": "r²SCAN+U", "program": "dft", "energy_above_hull_meV_per_atom": 80, "magnetic_order": "ferromagnetic", "kind_of_order_is_decided_in_this_method": false}, "notes_on_the_results": {"notes": ["Those differ slightly, which adds to the error of any difference between the runs, and can by itself fail a check.", "The polarisation would be the change from a reference, a non-polar structure halfway to the reversed crystal, and each one that DFT was given couldn't be relaxed, or changed too far as it relaxed.", "The remaining notes are on the crystal's structure and ground state.", "The crystal's relaxation moved far from the starting structure.", "Started from a learned potential's guess instead, DFT relaxes the crystal into another form, with space group P2_1/c and 15.01 Å³ per atom, which is 32 meV per atom lower, and which the energy above the hull doesn't count.", "The magnetic order is undecided, since the lowest states are too close to rank with confidence."]}, "run_times": {"this_calculation": ["r²SCAN+U relaxation (62 atoms, 30 k-points, spin-polarised, 15 steps): 3.9 min on 16 vCPUs (AMD EPYC).", "r²SCAN+U single point, 2 runs (62 atoms, spin-polarised): 4.2 min (60 k-points) and 4.9 min (48 k-points) on 16 vCPUs.", "r²SCAN+U relaxation (62 atoms, 30 k-points, spin-polarised, 24 steps): 25 min on 16 vCPUs (AMD EPYC).", "Together these used 10 vCPU-hours."]}}